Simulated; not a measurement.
{"formula": "ZnHfN2", "space_group": "P3m1", "property": "Raman spectrum", "method": {"name": "harmonic modes at Γ, from force constants, Born charges and Raman tensors by perturbation theory in r²SCAN, with Placzek's formula for a powder's areas at 532 nm and 300 K, off resonance", "program": "The DFT code, with our own scripts for the modes, their symmetries and their areas", "known_error": "In our tests on 40 insulators, half of 110 measured Raman lines were met within 1.4%, and nine in ten within 7%; the line of largest area was the one that is measured strongest in 8 of 10 crystals (whose spectra we took from memory), and no efficiency was set against a measured one."}, "notes": ["Strongest means of largest area. Widths aren't calculated, and a narrow line may stand taller.", "Stability away from Γ wasn't calculated.", "The values leave out spin–orbit coupling.", "The remaining notes are on the crystal's structure and ground state.", "The gap in r²SCAN is typically 20 to 30% too narrow, by our tests."], "caution": "Some of these results are doubtful; see the notes after them.", "values": {"lines_allowed_by_symmetry": 6, "strongest_line_cm-1": 500, "strongest_line_percent_of_area": 40, "strongest_line_efficiency_1e-9_per_cm_per_sr": 300, "total_efficiency_1e-9_per_cm_per_sr": 740, "lines": [{"frequency_cm-1": 89, "symmetry": "E", "area_percent_of_strongest": 70, "kinetic_energy_and_motion": "Zn 70%, Hf 28%"}, {"frequency_cm-1": 269, "symmetry": "E", "area_percent_of_strongest": 42, "kinetic_energy_and_motion": "N 89%; stretches Zn–N"}, {"frequency_cm-1": 275, "symmetry": "A1", "area_percent_of_strongest": 1, "kinetic_energy_and_motion": "Zn 71%, Hf 29%"}, {"frequency_cm-1": 435, "symmetry": "A1", "area_percent_of_strongest": 12, "kinetic_energy_and_motion": "N 91%; stretches Zn–N"}, {"frequency_cm-1": 500, "symmetry": "E", "area_percent_of_strongest": 100, "kinetic_energy_and_motion": "N 98%"}, {"frequency_cm-1": 708, "symmetry": "A1", "area_percent_of_strongest": 22, "kinetic_energy_and_motion": "N 98%; stretches Zn–N"}], "optical_modes_by_where_symmetry_allows_them": {"Raman and infrared": "3A1 + 3E"}, "mean_electronic_permittivity": 7.47}, "structure": {"cell": {"a": 3.246, "c": 5.281}, "sites": [["Zn", "1a", 0, 0, 0], ["Hf", "1b", "1/3", "2/3", 0.4493], ["N", "1a", 0, 0, 0.6345], ["N", "1c", "2/3", "1/3", 0.1946]], "relaxed_in": "r²SCAN", "starting_structure": "a calculated one from the Materials Project"}, "ground_state": {"method": "r²SCAN", "program": "dft", "energy_above_hull_meV_per_atom": 0, "magnetic_order": "none"}, "notes_on_the_results": {"notes": ["With a least direct gap of only 2.93 eV in r²SCAN, the Raman strengths are rough, and in our test a gap of 1.2 eV gave ZnO the wrong strongest line. They grow fast as a gap narrows, so any error in the gap shows in them, and a laser of 2.33 eV that is near the real gap, or above it, gives other strengths, by resonance.", "Polar modes are given at their transverse frequencies, with only the Raman area that is scattered near those. Their longitudinal and oblique waves scatter at other frequencies, up to 751 cm⁻¹, and are left out of the lines, the total and the shares.", "The remaining notes are on the crystal's structure and ground state.", "Learned potentials relaxed some other structures of this formula and put them higher, and DFT didn't calculate them, so one may still be lower."]}, "run_times": {"this_property": ["r²SCAN DFPT Γ-point phonons, permittivity and Born charges with their ground state (4 atoms, 375 k-points, 1,080-point k-mesh for the field's response in a reduced basis): 5.8 min on 4 vCPUs (Intel Xeon).", "r²SCAN DFPT Raman tensors and χ⁽²⁾ with their ground state (4 atoms, 245 k-points, 1,568-point k-mesh for the field's response in a reduced basis): 9.2 min on 16 vCPUs (AMD EPYC).", "Together these used 2.8 vCPU-hours."]}}